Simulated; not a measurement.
{"formula": "Sr2MgZn2Sn2(PO4)4", "space_group": "P1", "property": "Bader charges", "method": {"name": "r²SCAN, with Bader's analysis of the density", "program": "our DFT code", "known_error": "In our tests on over 100 crystals, our DFT code's and VASP's mean charges of an element differed by 0.01 e in the median, and by about 0.3 e at most, in perchlorates, where our DFT code's match a calculation with all the electrons."}, "notes": ["Sites are numbered by element in the order of the structure's list, and are given only where an element's atoms differ by 0.05 e or more.", "A Bader charge is not an oxidation state: in a salt it's usually smaller, and in an alloy it also counts how the atoms share the space.", "Our own script averages the atoms' charges, and gives any maximum of the density on a bond between two like atoms of a non-metal or metalloid to those atoms.", "The values leave out spin–orbit coupling.", "The remaining notes are on the crystal's structure and ground state.", "The gap in r²SCAN is typically 20 to 30% too narrow, by our tests."], "caution": "The crystal's structure or ground state is in some doubt; see the notes after the results.", "structure": {"cell": {"a": 5.262, "b": 8.013, "c": 9.887, "alpha": 105.26, "beta": 94.44, "gamma": 90.56}, "sites": [["Sr", "1a", 0, 0, 0], ["Sr", "1a", 0.45, 0.445, 0.9555], ["Mg", "1a", 0.4319, 0.3978, 0.5849], ["Zn", "1a", 0.0101, 0.6747, 0.6902], ["Zn", "1a", 0.5243, 0.8653, 0.305], ["Sn", "1a", 0.8188, 0.8735, 0.5313], ["Sn", "1a", 0.9884, 0.4261, 0.3074], ["P", "1a", 0.4689, 0.2099, 0.2358], ["P", "1a", 0.5119, 0.7974, 0.7479], ["P", "1a", 0.9531, 0.2793, 0.7215], ["P", "1a", 1.0029, 0.6995, 0.1565], ["O", "1a", 0.048, 0.2458, 0.8612], ["O", "1a", 0.1261, 0.4323, 0.6993], ["O", "1a", 0.1515, 0.6741, 0.0282], ["O", "1a", 0.1917, 0.7172, 0.2892], ["O", "1a", 0.2728, 0.8333, 0.8274], ["O", "1a", 0.2725, 0.309, 0.1601], ["O", "1a", 0.3572, 0.0261, 0.2062], ["O", "1a", 0.4509, 0.6486, 0.6127], ["O", "1a", 0.5009, 0.3003, 0.3926], ["O", "1a", 0.5958, 0.9618, 0.7075], ["O", "1a", 0.6758, 0.3401, 0.7238], ["O", "1a", 0.7254, 0.215, 0.1709], ["O", "1a", 0.7316, 0.7418, 0.8378], ["O", "1a", 0.8175, 0.8475, 0.1677], ["O", "1a", 0.83, 0.5346, 0.1494], ["O", "1a", 0.9891, 0.1268, 0.5927]], "relaxed_in": "r²SCAN", "starting_structure": "a calculated one from the Alexandria database"}, "values": {"mean_charges_e": {"Sr": 1.72, "Mg": 1.77, "Zn": 0.97, "Sn": 1.19, "P": 3.86, "O": -1.56}, "charges_of_unlike_sites_e": {"Sn1": 0.94, "Sn2": 1.44, "O1": -1.59, "O2": -1.58, "O3": -1.57, "O4": -1.53, "O5": -1.55, "O6": -1.54, "O7": -1.53, "O8": -1.62, "O9": -1.64, "O10": -1.53, "O11": -1.62, "O12": -1.55, "O13": -1.54, "O14": -1.55, "O15": -1.53, "O16": -1.53}, "mean_basin_volumes_Å3": {"Sr": 18.4, "Mg": 5.4, "Zn": 14.7, "Sn": 24.8, "P": 2.8, "O": 16.7}}, "ground_state": {"method": "r²SCAN", "program": "our DFT code", "energy_above_hull_meV_per_atom": 112, "magnetic_order": "none"}, "notes_on_the_results": {"notes": ["The remaining notes are on the crystal's structure and ground state.", "Started from a learned potential's guess instead, DFT relaxes the crystal into another form, with space group P1 and 14.83 Å³ per atom, which is 4 meV per atom lower.", "Another structure of this formula, one from the Materials Project in space group P1 too but with its atoms arranged differently, lies 7 meV per atom below the crystal."]}, "run_times": {"this_property": ["Our DFT code, r²SCAN single point with Bader charges (27 atoms, 105 k-points): 47 s on 16 vCPUs (Intel Xeon)."]}}